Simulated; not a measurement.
{"formula": "CaMo2O4", "space_group": "Cm", "property": "electric field gradients and quadrupole couplings", "method": {"name": "r²SCAN+U (U = 2.7 eV on Mo)", "program": "dft", "known_error": "In our tests on 74 crystals, none a known magnet or with a U, 83 quadrupole couplings lay typically 10% from the measured ones, but small ones can be far off, and in four salts with nearly degenerate d orbitals Fe's Mössbauer splittings were mostly 1.6 to 3 times too large."}, "notes": ["The gradients are for atoms at rest. Vzz is the tensor's principal value of largest size. A coupling is the size of eQVzz/h, for the isotope's tabulated quadrupole moment Q (Stone, IAEA, INDC(NDS)-0833, 2021). A site's number counts its element's sites in the structure's order.", "The gradients are those of the magnetic state, whose order, uneven filling of the orbitals or slight distortion can give a site a gradient or an asymmetry that the structure's symmetry forbids. Where it makes a site's atoms differ, the largest is given. An NQR line leaves out the hyperfine field of that order, which would split it.", "The remaining notes are on the crystal's structure and ground state.", "The gap in r²SCAN+U may be too narrow, but a U on Mo or W can also open a gap in a crystal that is really a metal.", "r²SCAN+U can choose the wrong magnetic order, or give one to a crystal that really has none."], "caution": "Some of these results are doubtful; see the notes after them.", "structure": {"cell": {"a": 10.279, "b": 6.801, "c": 15.698, "beta": 77.04}, "sites": [["Ca", "2a", 0, 0, 0], ["Ca", "2a", 0.0331, 0, 0.6237], ["Ca", "2a", 0.0341, 0, 0.3769], ["Ca", "2a", 0.3461, 0, 0.7173], ["Ca", "2a", 0.6826, 0, 0.0438], ["Ca", "2a", 0.6966, 0, 0.2903], ["Mo", "2a", 0.1993, 0, 0.1689], ["Mo", "2a", 0.3673, 0, 0.3341], ["Mo", "2a", 0.2981, 0, 0.9822], ["Mo", "2a", 0.5326, 0, 0.5002], ["Mo", "2a", 0.6945, 0, 0.6657], ["Mo", "2a", 0.8466, 0, 0.8365], ["Mo", "4b", 0.093, 0.2555, 0.8354], ["Mo", "4b", 0.2846, 0.25, 0.5], ["Mo", "4b", 0.4463, 0.2534, 0.1686], ["O", "2a", -0.003, 0, 0.2399], ["O", "2a", 0.1812, 0, 0.888], ["O", "2a", 0.2042, 0, 0.4454], ["O", "2a", 0.4016, 0, 0.0911], ["O", "2a", 0.3291, 0, 0.574], ["O", "2a", 0.5285, 0, 0.2193], ["O", "2a", 0.5279, 0, 0.7724], ["O", "2a", 0.7369, 0, 0.4278], ["O", "2a", 0.6464, 0, 0.9058], ["O", "2a", 0.8643, 0, 0.555], ["O", "2a", 0.8489, 0, 0.1258], ["O", "2a", 1.0505, 0, 0.7633], ["O", "4b", 0.1386, 0.187, 0.0754], ["O", "4b", 0.1005, 0.3081, 0.5894], ["O", "4b", 0.2811, 0.3088, 0.7471], ["O", "4b", 0.2663, 0.1894, 0.2601], ["O", "4b", 0.4686, 0.19, 0.4072], ["O", "4b", 0.3985, 0.2701, 0.9252]], "relaxed_in": "r²SCAN+U (U = 2.7 eV on Mo)", "starting_structure": "a calculated one from the Materials Project"}, "values": {"sites": {"Ca1": {"Vzz_1e21_V_per_m2": 3.67, "asymmetry": 0.88, "isotope": "43Ca", "quadrupole_coupling_size_MHz": 3.62, "highest_NQR_line_MHz": 0.712}, "Ca2": {"Vzz_1e21_V_per_m2": 6.18, "asymmetry": 0.06, "isotope": "43Ca", "quadrupole_coupling_size_MHz": 6.09, "highest_NQR_line_MHz": 1.3}, "Ca3": {"Vzz_1e21_V_per_m2": 6.38, "asymmetry": 0.18, "isotope": "43Ca", "quadrupole_coupling_size_MHz": 6.29, "highest_NQR_line_MHz": 1.34}, "Ca4": {"Vzz_1e21_V_per_m2": 5.55, "asymmetry": 0.41, "isotope": "43Ca", "quadrupole_coupling_size_MHz": 5.48, "highest_NQR_line_MHz": 1.15}, "Ca5": {"Vzz_1e21_V_per_m2": 7.4, "asymmetry": 0.48, "isotope": "43Ca", "quadrupole_coupling_size_MHz": 7.3, "highest_NQR_line_MHz": 1.53}, "Ca6": {"Vzz_1e21_V_per_m2": 5.56, "asymmetry": 0.01, "isotope": "43Ca", "quadrupole_coupling_size_MHz": 5.48, "highest_NQR_line_MHz": 1.17}, "Mo1": {"Vzz_1e21_V_per_m2": 5.15, "asymmetry": 0.79, "isotope": "95Mo", "quadrupole_coupling_size_MHz": 2.74, "highest_NQR_line_MHz": 0.75}, "Mo2": {"Vzz_1e21_V_per_m2": 6.3, "asymmetry": 0.31, "isotope": "95Mo", "quadrupole_coupling_size_MHz": 3.35, "highest_NQR_line_MHz": 0.987}, "Mo3": {"Vzz_1e21_V_per_m2": -8.25, "asymmetry": 0.08, "isotope": "95Mo", "quadrupole_coupling_size_MHz": 4.39, "highest_NQR_line_MHz": 1.31}, "Mo4": {"Vzz_1e21_V_per_m2": 6.07, "asymmetry": 0.29, "isotope": "95Mo", "quadrupole_coupling_size_MHz": 3.23, "highest_NQR_line_MHz": 0.953}, "Mo5": {"Vzz_1e21_V_per_m2": 6.22, "asymmetry": 0.36, "isotope": "95Mo", "quadrupole_coupling_size_MHz": 3.31, "highest_NQR_line_MHz": 0.968}, "Mo6": {"Vzz_1e21_V_per_m2": -5.47, "asymmetry": 0.66, "isotope": "95Mo", "quadrupole_coupling_size_MHz": 2.91, "highest_NQR_line_MHz": 0.815}, "Mo7": {"Vzz_1e21_V_per_m2": 5.2, "asymmetry": 0.36, "isotope": "95Mo", "quadrupole_coupling_size_MHz": 2.77, "highest_NQR_line_MHz": 0.81}, "Mo8": {"Vzz_1e21_V_per_m2": 6.18, "asymmetry": 0.12, "isotope": "95Mo", "quadrupole_coupling_size_MHz": 3.29, "highest_NQR_line_MHz": 0.984}, "Mo9": {"Vzz_1e21_V_per_m2": 6.22, "asymmetry": 0.85, "isotope": "95Mo", "quadrupole_coupling_size_MHz": 3.31, "highest_NQR_line_MHz": 0.897}, "O1": {"Vzz_1e21_V_per_m2": -3.31, "asymmetry": 0.39, "Vzz_axis": "along c (towards a neighbouring Ca)", "isotope": "17O", "quadrupole_coupling_size_MHz": 2.05, "highest_NQR_line_MHz": 0.598}, "O2": {"Vzz_1e21_V_per_m2": -5.83, "asymmetry": 0.2, "Vzz_axis": "towards a neighbouring Ca", "isotope": "17O", "quadrupole_coupling_size_MHz": 3.61, "highest_NQR_line_MHz": 1.07}, "O3": {"Vzz_1e21_V_per_m2": -3.27, "asymmetry": 0.21, "Vzz_axis": "towards a neighbouring Ca", "isotope": "17O", "quadrupole_coupling_size_MHz": 2.02, "highest_NQR_line_MHz": 0.601}, "O4": {"Vzz_1e21_V_per_m2": -1.01, "asymmetry": 0.27, "Vzz_axis": "at 13° to its shortest bond (to Mo)", "isotope": "17O", "quadrupole_coupling_size_MHz": 0.624, "highest_NQR_line_MHz": 0.185}, "O5": {"Vzz_1e21_V_per_m2": -3.01, "asymmetry": 0.32, "Vzz_axis": "towards a neighbouring Ca", "isotope": "17O", "quadrupole_coupling_size_MHz": 1.86, "highest_NQR_line_MHz": 0.549}, "O6": {"Vzz_1e21_V_per_m2": -3.55, "asymmetry": 0.33, "Vzz_axis": "towards a neighbouring Ca", "isotope": "17O", "quadrupole_coupling_size_MHz": 2.2, "highest_NQR_line_MHz": 0.645}, "O7": {"Vzz_1e21_V_per_m2": -3.17, "asymmetry": 0.51, "Vzz_axis": "towards a neighbouring Ca", "isotope": "17O", "quadrupole_coupling_size_MHz": 1.96, "highest_NQR_line_MHz": 0.562}, "O8": {"Vzz_1e21_V_per_m2": -3.22, "asymmetry": 0.29, "Vzz_axis": "towards a neighbouring Ca", "isotope": "17O", "quadrupole_coupling_size_MHz": 1.99, "highest_NQR_line_MHz": 0.588}, "O9": {"Vzz_1e21_V_per_m2": -2.53, "asymmetry": 0.52, "Vzz_axis": "along c", "isotope": "17O", "quadrupole_coupling_size_MHz": 1.57, "highest_NQR_line_MHz": 0.448}, "O10": {"Vzz_1e21_V_per_m2": -3.31, "asymmetry": 0.31, "Vzz_axis": "towards a neighbouring Ca", "isotope": "17O", "quadrupole_coupling_size_MHz": 2.05, "highest_NQR_line_MHz": 0.604}, "O11": {"Vzz_1e21_V_per_m2": 4.18, "asymmetry": 0.95, "Vzz_axis": "along b", "isotope": "17O", "quadrupole_coupling_size_MHz": 2.58, "highest_NQR_line_MHz": 0.689}, "O12": {"Vzz_1e21_V_per_m2": -3.38, "asymmetry": 0.46, "Vzz_axis": "towards a neighbouring Ca", "isotope": "17O", "quadrupole_coupling_size_MHz": 2.09, "highest_NQR_line_MHz": 0.604}, "O13": {"Vzz_1e21_V_per_m2": -6.98, "asymmetry": 0.72, "Vzz_axis": "at 76° to its shortest bond (to Mo)", "isotope": "17O", "quadrupole_coupling_size_MHz": 4.32, "highest_NQR_line_MHz": 1.2}, "O14": {"Vzz_1e21_V_per_m2": -3.26, "asymmetry": 0.33, "Vzz_axis": "towards a neighbouring Ca", "isotope": "17O", "quadrupole_coupling_size_MHz": 2.02, "highest_NQR_line_MHz": 0.592}, "O15": {"Vzz_1e21_V_per_m2": -3.78, "asymmetry": 0.3, "Vzz_axis": "towards a neighbouring Ca", "isotope": "17O", "quadrupole_coupling_size_MHz": 2.34, "highest_NQR_line_MHz": 0.689}, "O16": {"Vzz_1e21_V_per_m2": -3.83, "asymmetry": 0.15, "Vzz_axis": "towards a neighbouring Ca", "isotope": "17O", "quadrupole_coupling_size_MHz": 2.37, "highest_NQR_line_MHz": 0.708}, "O17": {"Vzz_1e21_V_per_m2": -3.48, "asymmetry": 0.36, "Vzz_axis": "towards a neighbouring Ca", "isotope": "17O", "quadrupole_coupling_size_MHz": 2.15, "highest_NQR_line_MHz": 0.63}, "O18": {"Vzz_1e21_V_per_m2": -5.27, "asymmetry": 0.75, "Vzz_axis": "at 85° to its shortest bond (to Mo)", "isotope": "17O", "quadrupole_coupling_size_MHz": 3.26, "highest_NQR_line_MHz": 0.9}}}, "ground_state": {"method": "r²SCAN+U", "program": "dft", "energy_above_hull_meV_per_atom": 66, "magnetic_order": "ferrimagnetic"}, "notes_on_the_results": {"notes": ["By Löwdin's projections, O13's p orbital along the axis of Vzz holds 1.77 electrons, and the two across it 1.64 each on average; O18's p orbital along the axis of Vzz holds 1.76 electrons, and the two across it 1.64 each on average; O2's p orbital along the axis of Vzz holds 1.77 electrons, and the two across it 1.64 each on average. These counts move charge from anions to cations, so they compare only between sites with like neighbours, and to about 0.03 electron. In our tests an imbalance of under 0.2 electron followed the gradient poorly.", "Where the asymmetry is near 1, Vzz's sign and axis say little.", "The remaining notes are on the crystal's structure and ground state.", "The crystal's relaxation moved far from the starting structure.", "The crystal lies 66 meV per atom above another structure of this formula, one from the Materials Project in space group Pnma.", "A U works against bonds between atoms of Mo or W, and favours moments in their place. In this crystal, atoms of Mo or W have moments, and their polyhedra share edges or faces. Not all such neighbours really bond. But if these do, their moments, their couplings and the gap may be false, and a form with shorter bonds may be more stable. An oxide may also seem much more stable than it is: of 36 with such moments, the U lowered the energy above the hull in 28, and by over 100 meV per atom in 11."]}, "run_times": {"this_property": ["r²SCAN+U single point with electric field gradients (42 atoms, 72 k-points, spin-polarised): 2.2 min on 16 vCPUs (AMD EPYC).", "r²SCAN+U single point (42 atoms, 72 k-points, spin-polarised): 2.9 min on 16 vCPUs (AMD EPYC).", "Together these used 81 vCPU-minutes."]}}